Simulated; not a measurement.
{"formula": "CrRh2", "space_group": "I4/mmm", "property": "plasma frequency and Fermi velocity", "method": {"name": "r²SCAN", "program": "The DFT code and BoltzTraP2 26.3.1", "known_error": "In our tests on 28 metals, its plasma frequencies missed the measured ones by 13% in the median and were mostly too high, most of all in the magnets Fe and FeSn, at 1.7 and 2.6 times the measured."}, "notes": ["BoltzTraP2 interpolated the bands from 2621 irreducible k-points. The sums over the Fermi surface are at 300 K, without spin–orbit coupling, averaged over magnetic domains. The plasma frequency is Drude's, unscreened. All electrons are taken to have one mean free path λ, which isn't calculated. Correlations that make electrons heavier are left out.", "These are the figures of the magnetic order that is given, and can change much with that order.", "The remaining notes are on the crystal's structure and ground state.", "r²SCAN puts the magnetic metals Cr, Fe and Co too low in energy beside many of their compounds, so one that has been made can seem unstable, most of all where that element is among its competing phases.", "r²SCAN can give a metal moments that are too large, or that the real one lacks, and can choose the wrong order.", "r²SCAN's large moments on Cr made several metals' volumes over 5% too large in our tests."], "structure": {"cell": {"a": 2.678, "c": 11.309}, "sites": [["Cr", "2a", 0, 0, 0], ["Rh", "4e", 0, 0, 0.3369]], "relaxed_in": "r²SCAN", "starting_structure": "a calculated one from the Alexandria database"}, "values": {"plasma_frequency_eV": 5.27, "rms_fermi_velocity_1e5_m_per_s": 3.87, "resistivity_times_mean_free_path_1e-16_ohm_m2": 7.62, "lowest_plasma_frequency_eV": 3.59, "highest_plasma_frequency_eV": 5.94, "resistivity_times_mean_free_path_along_best_axis_1e-16_ohm_m2": 6.26, "resistivity_times_mean_free_path_along_worst_axis_1e-16_ohm_m2": 13.5}, "ground_state": {"method": "r²SCAN", "program": "dft", "energy_above_hull_meV_per_atom": 38, "magnetic_order": "antiferromagnetic"}, "notes_on_the_results": {"notes": ["The plasma frequency is 5.94 eV in the ab plane and 3.59 along c, with a root mean square of 5.27. On their own k-mesh, these sums have 0.96 states per eV and atom at the Fermi level.", "The resistivity times λ is 6.26 × 10⁻¹⁶ Ω m² in the ab plane and 13.5 along c, with a harmonic mean of 7.62."]}, "run_times": {"this_property": ["r²SCAN single point with band energies, 11 runs (6 atoms, 972 k-points, spin-polarised): from 12 s (bands at 156 k-points) to 27 s (bands at 320 k-points) on 16 vCPUs (Intel Xeon), summing to 3.4 min.", "BoltzTraP2, band interpolation and Boltzmann transport, 4 runs (6 atoms, 20 bands): from 9 s (156 irreducible k-points) to 59 s (2,621 irreducible k-points) on 4 vCPUs (AMD EPYC), summing to 96 s.", "Together these used 60 vCPU-minutes."]}}